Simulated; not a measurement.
{"formula": "Zr2CrZn", "space_group": "P4/mmm", "property": "Bader charges", "method": {"name": "r²SCAN, with Bader's analysis of the density", "program": "our DFT code", "known_error": "In our tests on over 100 crystals, our DFT code's and VASP's mean charges of an element differed by 0.01 e in the median, and by about 0.3 e at most, in perchlorates, where our DFT code's match a calculation with all the electrons."}, "notes": ["A Bader charge is not an oxidation state: in a salt it's usually smaller, and in an alloy it also counts how the atoms share the space.", "Our own script averages the atoms' charges, and gives any maximum of the density on a bond between two like atoms of a non-metal or metalloid to those atoms.", "Electrons between the atoms, as in an electride, count as an atom's unless the density has a maximum there.", "The remaining notes are on the crystal's structure and ground state.", "r²SCAN puts the magnetic metals Cr, Fe and Co too low in energy beside many of their compounds, so one that has been made can seem unstable, most of all where that element is among its competing phases.", "r²SCAN can give a metal moments that are too large, or that the real one lacks, and can choose the wrong order."], "structure": {"cell": {"a": 3.265, "c": 6.906}, "sites": [["Zr", "2g", 0, 0, 0.2474], ["Cr", "1c", 0.5, 0.5, 0], ["Zn", "1d", 0.5, 0.5, 0.5]], "relaxed_in": "r²SCAN", "starting_structure": "a calculated one from the Alexandria database"}, "values": {"mean_charges_e": {"Zr": 1.01, "Cr": -0.91, "Zn": -1.11}, "mean_basin_volumes_Å3": {"Zr": 16.9, "Cr": 19.8, "Zn": 20.2}}, "ground_state": {"method": "r²SCAN", "program": "our DFT code", "energy_above_hull_meV_per_atom": 106, "magnetic_order": "ferromagnetic"}, "run_times": {"this_property": ["Our DFT code, r²SCAN single point with Bader charges (4 atoms, 2,800 k-points, spin-polarised): 92 s on 4 vCPUs (Intel Xeon)."]}}